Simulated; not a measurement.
{"reaction": "BH2(tBu) → BH2 + tBu", "what": "Loss of tBu from (tert-butyl)borane as a radical, in the gas", "ligands": {"tBu": "tert-butyl"}, "about": "Each species is calculated as one uncharged molecule in vacuum, in its lowest form found, whatever its form in a real solid, liquid or vapour. Molecules are chosen to fill series, and some have never been made.", "series": ["Loss of tBu from MH2(tBu) as a radical, in the gas", "Loss of X from BH2X as a radical, in the gas", "Loss of tBu from B(tBu)Z2 as a radical, in the gas"], "method": {"program": "The DFT code, in Gaussian basis sets, with all electrons and scalar relativity (X2C).", "structures": "Shapes, conformers and spins were searched with the learned potential OrbMol-v2. The lowest few of each spin were then relaxed in PBE0-D3(BJ), which also gave the harmonic vibrations. That used x2c-TZVPPall on C and H, and the energies' basis on other atoms.", "energies": "Single points on those structures, each with a search for lower electronic states, in x2c-TZVPPall (quadruple zeta from K on) with added diffuse functions, and with no counterpoise correction. Open shells are unrestricted, and so is a singlet where that lowers it. Each species has the spin that is lowest in ωB97M-V, which is the main method. ωB97M(2) is a double hybrid.", "CCSD(T)": "On restricted Hartree–Fock orbitals, in x2c-TZVPPall, plus MP2's change on going to x2c-QZVPPall with added diffuse functions. Hf to Hg instead have cc-pwCVTZ-PP and cc-pwCVQZ-PP, with core potentials. The valence is correlated, with any shells just under it, and the rest is frozen. It isn't extrapolated to a complete basis.", "thermal_terms": "An ideal gas at 1 bar, of rigid rotors with PBE0-D3(BJ)'s unscaled harmonic vibrations. The entropy of modes under about 100 cm⁻¹ is damped by Grimme's formula. Only one conformer counts, so entropies and free energies of floppy molecules are rough. All the methods share these terms, and the spin–orbit shift.", "charges_and_bond_orders": "Intrinsic charges and spin populations come from the DFT code's own form of intrinsic atomic orbitals, and bond orders are Wiberg–Mayer indices in similar orbitals.", "spin_orbit_coupling": "Only degenerate radicals' first-order lowering is counted, from their PBE0 orbitals, or for a free atom from the DFT code's built-in PBE atom."}, "check_against_measurements": "This reaction counts as unchecked, as the check had too few cases like it. On 36 measured main-group bond enthalpies (nearly all to H, halogens or alkyls, and none of them to Ga or In), ωB97M-V is off by a mean of 10 kJ/mol (3.1%), and passes the marks that were set beforehand.", "check_of_the_search": "Of 139 random reactions that were searched again, with 2.5 times the effort and other random starts, 0 of 263 species and 2 of 32 saddles came out over 4 kJ/mol lower. The largest fall in a barrier was 41 kJ/mol (13%). The reaction enthalpies moved by a mean of 0.1 kJ/mol (0.04%). That leaves out 1 whose repeat hadn't ended.", "products_less_reactants": {"enthalpy_at_298_K_kJ_per_mol": {"ωB97M-V": 406.2, "PBE0-D3(BJ)": 383.6, "r²SCAN-D4": 364.7, "ωB97M(2)": 406.8, "CCSD(T)": 399.9}, "agreement": "The 5 values agree on its sign. They span 42 kJ/mol, or 10% of ωB97M-V's.", "its_parts_kJ_per_mol": {"ωB97M-V electronic energy": 425.8, "spin–orbit shift": 0.0, "PBE0-D3(BJ) zero-point energy": -26.8, "heating to 298 K": 7.2}, "PBE0-D3(BJ)_entropy_at_298_K_J_per_mol_K": 173, "ωB97M-V_Gibbs_energy_at_1_bar_kJ_per_mol": {"298 K": 355, "500 K": 320, "700 K": 286}, "D3(BJ)_dispersion's_part_of_PBE0's_value_kJ_per_mol": 8.3}, "the_broken_bond_in_PBE0-D3(BJ)": {"ligand": "tBu", "distances_Å": {"B–C": 1.555}, "bond_order": 1.0, "relaxed_force_constant_N_per_m": 362, "ligand's_intrinsic_charge_e": -0.08, "ligand's_Bader_charge_e": -0.64, "electronic_energy_to_part_the_unrelaxed_fragments_kJ_per_mol": 447, "their_relaxation_afterwards_kJ_per_mol": {"the rest": -4, "the ligand": -40}}, "ceilings_on_the_rate": {"method": "A rough ceiling, as no path was searched: the equilibrium constant, times the rate at which the two products would rejoin if every collision of hard spheres 5 Å across did so, and at most kT/h. A barrier to rejoining, a change of spin or the need to line up makes the real rate lower, perhaps by powers of ten. It's the forward rate alone, in the high-pressure limit, so a small molecule at a reactor's pressure can be far slower, and a surface far faster. The rates aren't checked against measurements, and an error of 10 kJ/mol changes one 8-fold at 300 °C. The methods share their entropies, whose error can be tenfold too, and isn't in the spread.", "200 °C": {"log10_of_the_rate_per_s": {"ωB97M-V": -25.8, "PBE0-D3(BJ)": -23.3, "r²SCAN-D4": -21.2, "ωB97M(2)": -25.8, "CCSD(T)": -25.1}, "spread_across_methods_in_powers_of_ten": 4.6, "in_ωB97M-V": {"set_by": "the products' parting", "ΔH_kJ_per_mol": 407, "log10_of_the_prefactor_of_exp(−ΔH/RT)_per_s": 19.1}}, "300 °C": {"log10_of_the_rate_per_s": {"ωB97M-V": -18.0, "PBE0-D3(BJ)": -15.9, "r²SCAN-D4": -14.2, "ωB97M(2)": -18.0, "CCSD(T)": -17.4}, "spread_across_methods_in_powers_of_ten": 3.8, "in_ωB97M-V": {"set_by": "the products' parting", "ΔH_kJ_per_mol": 406, "log10_of_the_prefactor_of_exp(−ΔH/RT)_per_s": 19.1}}, "400 °C": {"log10_of_the_rate_per_s": {"ωB97M-V": -12.5, "PBE0-D3(BJ)": -10.8, "r²SCAN-D4": -9.3, "ωB97M(2)": -12.6, "CCSD(T)": -12.0}, "spread_across_methods_in_powers_of_ten": 3.3, "in_ωB97M-V": {"set_by": "the products' parting", "ΔH_kJ_per_mol": 406, "log10_of_the_prefactor_of_exp(−ΔH/RT)_per_s": 19.0}}}, "species": [{"species": "BH2(tBu)", "name": "(tert-butyl)borane", "formula": "C4H11B", "spin": "singlet", "starts_relaxed": {"by the learned potential": 24, "by DFT, until clearly higher": 1}, "in_PBE0-D3(BJ)": {"bonds_to_the_centre": [{"ligand": "H", "count": 2, "distances_Å": {"B–H": 1.199}, "bond_order": 0.98, "relaxed_force_constant_N_per_m": 366, "ligand's_intrinsic_charge_e": 0.02}, {"ligand": "tBu", "count": 1, "distances_Å": {"B–C": 1.555}, "bond_order": 1.0, "relaxed_force_constant_N_per_m": 362, "ligand's_intrinsic_charge_e": -0.08}], "angles_degrees": {"C–B–H": [120], "H–B–H": [119]}, "centre's_charge_e": {"intrinsic": 0.05, "Bader": 1.91}, "dipole_moment_D": 0.67, "highest_filled_level_eV": -8.11, "orbital_gap_eV": 6.92, "zero_point_energy_kJ_per_mol": 370.6, "entropy_at_298_K_J_per_mol_K": 334, "strongest_harmonic_infrared_bands_[cm⁻¹,km/mol]": [[2558, 116], [2638, 132], [3026, 86], [3096, 71], [3116, 75]], "atoms_Å": "B 0.000 0.000 0.000; H 0.385 0.602 0.963; H -1.131 -0.398 -0.022; C 2.180 0.558 -1.290; C 0.991 -0.383 -1.135; C 0.340 -0.655 -2.487; C 1.482 -1.724 -0.533; H 2.671 0.742 -0.332; H 1.870 1.524 -1.696; H 2.924 0.138 -1.976; H -0.499 -1.348 -2.394; H 1.061 -1.090 -3.187; H -0.038 0.266 -2.936; H 2.216 -2.163 -1.217; H 0.673 -2.449 -0.413; H 1.975 -1.590 0.434"}}, {"species": "BH2", "name": "boron dihydride", "formula": "H2B", "spin": "doublet", "⟨S²⟩_in_ωB97M-V": 0.751, "starts_relaxed": {"by the learned potential": 8, "by DFT, until clearly higher": 3}, "in_PBE0-D3(BJ)": {"bonds_to_the_centre": [{"ligand": "H", "count": 2, "distances_Å": {"B–H": 1.191}, "bond_order": 1.0, "relaxed_force_constant_N_per_m": 385, "ligand's_intrinsic_charge_e": 0.03}], "angles_degrees": {"H–B–H": [129]}, "centre's_charge_e": {"intrinsic": -0.07, "Bader": 1.27}, "centre's_intrinsic_spin_population": 1.02, "dipole_moment_D": 0.5, "highest_filled_level_eV": -6.16, "orbital_gap_eV": 3.82, "zero_point_energy_kJ_per_mol": 37.8, "entropy_at_298_K_J_per_mol_K": 194, "strongest_harmonic_infrared_bands_[cm⁻¹,km/mol]": [[978, 8], [2583, 14], [2755, 93]], "atoms_Å": "B 0.000 0.000 0.000; H -1.164 -0.142 0.206; H 0.718 -0.601 -0.736"}}, {"species": "tBu", "name": "tert-butyl radical", "formula": "C4H9", "smiles": "C[C](C)C", "spin": "doublet", "⟨S²⟩_in_ωB97M-V": 0.754}], "run_times": ["search over shapes, conformers and spins, with the learned potential OrbMol-v2, 3 runs (3 to 16 atoms): 9 to 30 s each on 4 vCPUs (AMD EPYC).", "PBE0-D3(BJ) relaxations and vibrations, in the DFT code, 3 runs (3 to 16 atoms): 30 to 89 s each on 4 vCPUs (AMD EPYC).", "single points in four functionals, with PBE0's charges and bond orders, in the DFT code, 3 runs (3 to 16 atoms): 19 to 112 s each on 4 vCPUs (AMD EPYC).", "CCSD(T) in a triple-zeta basis, and MP2 in a quadruple-zeta one, in the DFT code (16 atoms): 45 s on 16 vCPUs (AMD EPYC).", "CCSD(T) in a triple-zeta basis, and MP2 in a quadruple-zeta one, in the DFT code (3 atoms): 8 s on 4 vCPUs (AMD EPYC).", "CCSD(T) in a triple-zeta basis, and MP2 in a quadruple-zeta one, in the DFT code (13 atoms): 83 s on 8 vCPUs (AMD EPYC).", "PBE0-D3(BJ) single points of the two unrelaxed fragments, in the DFT code (3 atoms): 8 s on 4 vCPUs (AMD EPYC)."]}